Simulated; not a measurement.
{"material": "amorphous SiO₂/largely crystalline HfO₂ with an oxide layer of Mg, at 3.6×10¹⁴ cations/cm²", "family": "thinner and thicker dipole layers between amorphous silica and largely crystalline hafnia", "design": {"dopant": "Mg", "codopant": null, "share": 50, "cations": 4}, "added_cations_1e14_per_cm2": {"Mg": 3.63}, "method": "Learned potentials made this structure. NEP89 quenched the two films, and PET-MAD relaxed them, and then, with every mass set to 25 u, melted the middle of the stack at 5000 K, held it at 3200 K for 4.5 ps, cooled it to 1400 K in 9 ps and then to 100 K, and relaxed it. r²SCAN at 500 eV (PAW, Γ point, dipole correction) then relaxed it for up to 12 steps, towards 0.12 eV/Å. Atoms tagged 0 stayed where the potentials put them, and those tagged 2 moved as one body. The undoped stacks' and crystalline oxides' values were calculated beforehand in the DFT code, with the same PAW files. A threshold shift is the vacuum step of a blank, which is the same stack with a layer of HfO₂, less this stack's. The blank's layer has as many cations as this one. What HSE06 adds to the blank is taken from a blank with eight. No cell was tested for whether bonds still join the silica to the hafnia.", "check_against_measurements": "At this dose the method failed its check. With La, Al and Y, mean shifts from the blank were 0.165 V off, where predicting no shift gives 0.166, though the three came out in the measured order. From the stack with no layer, which wasn't the check's zero, they were 0.05 V off. The measured values were interpolated or scaled from other doses, and the other elements and quantities are unchecked at this one. Measured with Mg alone, in other stacks: −0.2 V (Ritzenthaler et al., ICICDT 2015) and −0.5 V (Sato et al., VLSI Symposium 2008), both at unknown doses.", "limits": "There is no silicon channel, gate metal or fixed charge, and the layer was put at the interface by hand. The potentials have no explicit long-range electrostatics. PET-MAD's energies favour large dipoles more than r²SCAN's do, so it probably exaggerates differences between layers. The slab's free faces can set its gap. The melt's height is fixed by an assumed volume for each oxide, which the added thickness mostly repeats.", "note": "This is one small glass. Its step scatters from glass to glass by 0.6 to 1.2 V, depending on the layer, so only the mean of many is a prediction. A state's shares are as the DFT code divides it among the atoms, and another division would give other shares.", "zero_of_the_shifts": "The blank only adds HfO₂ to HfO₂, which should shift nothing, yet its vacuum step lies 0.21 ± 0.05 V from that of the stack with no layer, for an unknown cause. So the zero of these shifts is unsure by about that much, and those from the blank were mostly more negative than the measured ones.", "threshold_shift_of_all_cells_V": {"mean": -0.235, "standard_error": 0.078, "cells": 127, "mean_from_the_stack_with_no_layer": -0.021}, "r2SCAN": {"vacuum_step_hafnia_less_silica_eV": -2.708, "slab_gap_eV": 3.284, "highest_filled_state_shares": {"O": 0.96, "Si": 0.04, "Hf": 0.0, "Mg": 0.0}, "lowest_empty_state_shares": {"O": 0.44, "Si": 0.0, "Hf": 0.52, "Mg": 0.04}, "threshold_shift_V": 1.312, "largest_force_left_eV_per_angstrom": 0.726, "dopants": {"Mg": {"effective_coordination_number": 4.18, "oxygen_bond_angstrom": 2.07, "share_of_its_oxygens_on_Si": 0.38, "share_of_its_oxygens_on_Hf": 0.77}}, "Si_O_Si_bridges": 44, "oxygens_on_one_Si": 9, "O_O_bonds": 0}, "structure_from_the_learned_potentials": {"cell_angstrom": [10.5, 10.5, 27.0], "elements": "O Si Si Si O O O Si O O O Si Si O Si O Si Si Si O Si O O Si O O O Si Si O O O O O Si O O Si O O Si O O O O Si O O Si O O O O Si O Si O O O Si Si O O Si O O O O O O O O O O O O O O O Hf O O O Hf O O O Hf O O Hf O Hf O O O O Hf O O O Hf O O Hf O O Hf Hf Hf O O O Hf O Hf O O O O O Hf Hf Hf Hf O O O Hf Hf O O Hf O O O Hf Hf Hf O Hf O O O Mg Mg Mg O O Mg O O", "tags": "00111100000110111001000110100110001110100111110011010100111110001101111012212111111212121221211121122221122121122121221212122111122212221121222111111111", "positions_angstrom": [[3.377, 3.662, 5.724], [4.443, 4.417, 6.707], [7.257, 6.679, 8.788], [2.213, 0.395, 11.836], [7.331, 9.577, 11.058], [0.614, 7.205, 12.604], [4.053, 10.207, 8.172], [3.452, 9.07, 7.169], [10.32, 10.194, 5.537], [0.429, 7.787, 6.82], [9.6, 4.135, 7.035], [4.677, 10.474, 13.603], [4.377, 10.099, 9.749], [0.727, 4.237, 5.08], [4.023, 4.813, 14.396], [3.237, 0.339, 10.599], [0.594, 8.18, 11.278], [1.226, 7.245, 8.169], [0.24, 4.218, 8.154], [2.602, 5.63, 14.174], [5.361, 7.169, 6.652], [0.87, 9.965, 7.992], [9.397, 2.346, 5.046], [8.561, 9.074, 10.153], [0.658, 1.384, 9.818], [4.699, 8.564, 6.265], [7.686, 1.752, 11.236], [9.644, 3.925, 5.448], [10.428, 0.563, 8.667], [5.071, 6.862, 18.331], [9.142, 10.31, 9.3], [4.219, 6.012, 6.585], [7.773, 5.666, 7.679], [6.551, 6.678, 5.66], [0.801, 2.782, 10.721], [5.014, 3.989, 10.658], [10.361, 3.728, 9.632], [0.819, 9.331, 6.492], [4.83, 3.68, 13.681], [2.749, 7.837, 8.007], [1.814, 3.294, 5.926], [8.254, 7.89, 9.106], [1.546, 1.854, 12.026], [3.102, 0.078, 13.213], [5.025, 6.193, 14.625], [4.183, 7.135, 11.02], [6.019, 4.172, 6.315], [0.948, 5.666, 8.265], [6.641, 0.531, 11.165], [5.679, 0.56, 9.879], [9.992, 1.498, 7.414], [9.504, 8.47, 11.285], [1.41, 1.772, 5.516], [3.651, 4.344, 9.793], [2.364, 9.515, 6.041], [7.235, 5.285, 6.17], [3.192, 7.588, 12.206], [2.299, 3.611, 10.338], [0.925, 7.714, 9.752], [8.303, 2.945, 12.174], [6.169, 5.01, 11.174], [4.112, 3.984, 8.232], [5.928, 7.349, 8.18], [10.37, 1.303, 5.832], [7.028, 5.72, 10.02], [9.95, 3.067, 11.985], [1.483, 3.366, 7.524], [5.725, 0.48, 12.497], [4.58, 8.552, 10.278], [7.325, 4.245, 12.002], [3.555, 5.995, 10.023], [8.346, 4.826, 5.053], [6.758, 4.371, 16.161], [3.387, 5.345, 20.136], [10.386, 0.094, 20.133], [10.384, 6.858, 16.155], [6.885, 7.873, 19.946], [8.712, 3.64, 17.741], [5.089, 4.182, 18.157], [3.343, 8.32, 17.877], [8.477, 8.814, 14.092], [2.081, 1.461, 17.722], [10.173, 4.232, 15.608], [10.386, 3.871, 21.522], [1.655, 6.872, 18.324], [8.635, 2.578, 21.893], [3.751, 4.278, 16.0], [1.636, 1.208, 20.416], [0.368, 1.491, 15.619], [5.135, 7.83, 21.901], [3.387, 3.87, 21.519], [6.889, 6.861, 16.41], [5.138, 1.207, 20.416], [1.309, 9.326, 17.679], [5.246, 9.331, 18.204], [6.639, 9.259, 16.042], [3.385, 2.619, 19.932], [6.999, 8.255, 17.889], [5.048, 1.587, 18.234], [1.64, 5.018, 21.953], [3.386, 0.092, 20.13], [8.636, 6.463, 20.433], [1.635, 2.577, 21.887], [8.415, 6.318, 14.476], [3.055, 7.644, 14.163], [8.636, 10.274, 21.95], [10.387, 5.347, 20.14], [10.007, 7.615, 14.214], [10.385, 9.127, 21.528], [1.621, 0.08, 16.19], [4.976, 0.984, 14.827], [5.136, 2.576, 21.888], [10.379, 2.623, 19.935], [8.687, 5.306, 16.354], [5.137, 5.017, 21.951], [10.306, 7.948, 17.902], [10.377, 7.874, 19.947], [8.633, 7.831, 21.908], [6.871, 1.683, 16.415], [6.885, 2.621, 19.933], [8.745, 9.2, 17.902], [8.636, 1.211, 20.418], [6.795, 3.058, 17.789], [5.138, 6.459, 20.43], [6.888, 3.87, 21.521], [3.362, 7.066, 16.327], [3.522, 9.898, 16.408], [5.433, 6.359, 11.806], [5.416, 0.254, 16.695], [3.386, 9.126, 21.525], [6.888, 5.346, 20.138], [1.637, 10.273, 21.947], [3.287, 3.092, 17.882], [5.135, 10.273, 21.948], [1.633, 7.831, 21.9], [8.638, 5.019, 21.954], [6.828, 7.84, 14.593], [5.173, 5.673, 16.732], [6.886, 9.125, 21.528], [1.401, 8.728, 14.814], [1.636, 6.46, 20.43], [6.887, 0.093, 20.133], [3.384, 7.871, 19.945], [8.674, 6.56, 18.233], [6.33, 2.649, 14.572], [10.102, 2.734, 14.259], [1.684, 5.69, 16.537], [1.663, 4.12, 17.726], [8.165, 2.582, 13.754], [0.113, 2.974, 17.179], [4.927, 8.863, 13.981], [1.23, 9.622, 11.68]]}, "structure_after_r2SCAN": {"cell_angstrom": [10.5, 10.5, 27.0], "elements": "O Si Si Si O O O Si O O O Si Si O Si O Si Si Si O Si O O Si O O O Si Si O O O O O Si O O Si O O Si O O O O Si O O Si O O O O Si O Si O O O Si Si O O Si O O O O O O O O O O O O O O O Hf O O O Hf O O O Hf O O Hf O Hf O O O O Hf O O O Hf O O Hf O O Hf Hf Hf O O O Hf O Hf O O O O O Hf Hf Hf Hf O O O Hf Hf O O Hf O O O Hf Hf Hf O Hf O O O Mg Mg Mg O O Mg O O", "tags": "00111100000110111001000110100110001110100111110011010100111110001101111012212111111212121221211121122221122121122121221212122111122212221121222111111111", "positions_angstrom": [[3.377, 3.662, 5.724], [4.443, 4.417, 6.707], [7.254, 6.668, 8.796], [2.379, 0.377, 11.816], [7.416, 9.638, 11.142], [0.734, 7.145, 12.44], [4.053, 10.207, 8.172], [3.452, 9.07, 7.169], [10.32, 10.194, 5.537], [0.429, 7.787, 6.82], [9.6, 4.135, 7.035], [4.945, 10.597, 13.421], [4.501, 10.082, 9.707], [0.727, 4.237, 5.08], [4.305, 4.988, 14.353], [3.458, 0.397, 10.632], [0.672, 8.206, 11.219], [1.226, 7.245, 8.169], [0.24, 4.218, 8.154], [2.865, 5.785, 14.291], [5.361, 7.169, 6.652], [0.87, 9.965, 7.992], [9.397, 2.346, 5.046], [8.602, 9.101, 10.185], [0.694, 1.35, 9.828], [4.699, 8.564, 6.265], [7.859, 1.819, 11.009], [9.644, 3.925, 5.448], [10.428, 0.563, 8.667], [5.462, 7.125, 18.272], [9.122, 10.311, 9.26], [4.219, 6.012, 6.585], [7.773, 5.666, 7.679], [6.551, 6.678, 5.66], [0.879, 2.766, 10.689], [5.06, 3.962, 10.64], [10.397, 3.697, 9.622], [0.819, 9.331, 6.492], [5.068, 3.894, 13.53], [2.749, 7.837, 8.007], [1.814, 3.294, 5.926], [8.235, 7.858, 9.239], [1.63, 1.79, 12.034], [3.294, 0.074, 13.224], [5.281, 6.386, 14.578], [4.275, 7.136, 11.062], [6.019, 4.172, 6.315], [0.948, 5.666, 8.265], [6.783, 0.62, 10.994], [5.864, 0.474, 9.685], [9.992, 1.498, 7.414], [9.623, 8.642, 11.319], [1.41, 1.772, 5.516], [3.69, 4.352, 9.8], [2.364, 9.515, 6.041], [7.235, 5.285, 6.17], [3.428, 7.643, 12.345], [2.348, 3.597, 10.352], [0.889, 7.736, 9.7], [8.443, 2.936, 12.055], [6.225, 4.964, 11.167], [4.112, 3.984, 8.232], [5.928, 7.349, 8.18], [10.37, 1.303, 5.832], [7.048, 5.635, 9.973], [10.098, 3.081, 11.929], [1.483, 3.366, 7.524], [5.794, 0.786, 12.262], [4.645, 8.546, 10.276], [7.431, 4.218, 11.968], [3.568, 6.0, 10.103], [8.346, 4.826, 5.053], [7.144, 4.669, 16.147], [3.722, 5.584, 20.062], [10.721, 0.333, 20.058], [10.753, 6.933, 16.097], [7.221, 8.111, 19.871], [9.074, 3.715, 17.611], [5.455, 4.431, 18.105], [3.627, 8.437, 17.764], [9.009, 9.096, 14.223], [3.474, 1.448, 16.695], [10.332, 4.285, 15.346], [10.722, 4.11, 21.447], [1.936, 7.064, 18.266], [8.97, 2.816, 21.819], [4.247, 4.375, 15.93], [1.972, 1.447, 20.341], [0.724, 1.537, 15.537], [5.471, 8.069, 21.827], [3.722, 4.109, 21.444], [7.196, 7.207, 16.343], [5.473, 1.446, 20.341], [1.721, 9.582, 17.426], [5.394, 9.627, 18.108], [6.871, 9.628, 16.004], [3.72, 2.858, 19.858], [7.228, 8.599, 17.806], [5.495, 1.838, 18.273], [1.976, 5.256, 21.878], [3.722, 0.331, 20.055], [8.972, 6.702, 20.358], [1.971, 2.816, 21.812], [8.688, 6.568, 14.439], [3.572, 7.829, 14.288], [8.972, 10.513, 21.875], [10.722, 5.586, 20.066], [10.387, 7.699, 14.136], [10.721, 9.366, 21.454], [2.091, 0.09, 15.718], [5.21, 1.098, 14.628], [5.472, 2.815, 21.813], [10.714, 2.861, 19.86], [9.039, 5.482, 16.225], [5.472, 5.255, 21.877], [10.618, 8.15, 17.806], [10.713, 8.113, 19.872], [8.969, 8.07, 21.833], [6.906, 1.977, 16.232], [7.22, 2.859, 19.859], [9.068, 9.408, 17.82], [8.971, 1.449, 20.344], [7.128, 3.255, 17.68], [5.474, 6.698, 20.355], [7.223, 4.108, 21.446], [3.673, 6.997, 16.407], [3.933, 9.491, 15.888], [5.532, 6.332, 11.774], [5.422, 0.551, 16.603], [3.722, 9.364, 21.45], [7.224, 5.584, 20.063], [1.973, 10.511, 21.872], [3.805, 3.241, 17.653], [5.471, 10.511, 21.873], [1.969, 8.07, 21.825], [8.974, 5.257, 21.879], [7.276, 8.258, 14.565], [5.564, 5.918, 16.672], [7.222, 9.364, 21.453], [1.682, 8.781, 14.668], [1.972, 6.699, 20.355], [7.223, 0.331, 20.058], [3.72, 8.109, 19.87], [9.062, 6.764, 18.16], [6.48, 2.709, 14.346], [10.316, 2.694, 14.051], [2.019, 5.764, 16.439], [2.005, 3.997, 17.473], [8.329, 2.485, 13.606], [0.341, 3.091, 16.859], [5.427, 9.035, 13.712], [1.468, 9.563, 11.628]]}, "run_times": ["melt and quench of 2 cells with the learned potential PET-MAD, 64 runs (152 atoms): 2,771 to 5,399 s each on 4 vCPUs (AMD EPYC, Intel Xeon).", "r²SCAN relaxation, 128 runs (152 atoms): 72 to 537 s each on 16 vCPUs (AMD EPYC, Intel Xeon).", "HSE06 single point, 4 runs (152 atoms): 340 to 747 s each on 16 vCPUs (AMD EPYC, Intel Xeon)."]}